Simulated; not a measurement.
{"formula": "CaLaGa3O7", "space_group": "Cmm2", "property": "lattice thermal conductivity", "of": {"temperature_K": 300}, "method": {"name": "harmonic phonons by finite displacements in r²SCAN", "program": "Our DFT code for the forces and phonopy 4.13 for the interpolation, with our own scripts for the force constants and sums", "known_error": "In our tests of r²SCAN, 11 of 136 crystals with a measured structure had an imaginary mode, and in 7 crystals whose lowest mode was at 20i to 73i cm⁻¹, VASP's lay within 9 cm⁻¹ of it."}, "notes": ["Wavevectors q are in the reciprocal axes of the conventional cell.", "The remaining notes are on the crystal's structure and ground state.", "The gap in r²SCAN is typically 20 to 30% too narrow, by our tests."], "structure": {"cell": {"a": 11.117, "b": 11.372, "c": 5.267}, "sites": [["Ca", "4d", 0.1589, 0, 0], ["La", "4e", 0, 0.3357, 0.0256], ["Ga", "4c", 0.25, 0.25, 0.5288], ["Ga", "4d", 0.3514, 0, 0.5524], ["Ga", "4e", 0, 0.14, 0.4822], ["O", "2a", 0, 0, 0.3125], ["O", "2b", 0, 0.5, 0.7105], ["O", "4d", 0.3608, 0, 0.2108], ["O", "4e", 0, 0.1399, 0.8239], ["O", "8f", 0.124, 0.2179, 0.3166], ["O", "8f", 0.2139, 0.3756, 0.733]], "relaxed_in": "r²SCAN", "starting_structure": "a calculated one from the Materials Project"}, "values": {"conductivity_W_per_m_K": null}, "ground_state": {"method": "r²SCAN", "program": "our DFT code", "energy_above_hull_meV_per_atom": 2, "magnetic_order": "none"}, "notes_on_the_results": {"notes": ["No conductivity was calculated, since the Boltzmann equation needs every phonon to be real.", "There are imaginary modes at 3 of the 6 wavevectors that were calculated. The lowest calculated mode is 30i cm⁻¹ at q = (1, 0, 1/2). It has 72% of its kinetic energy on O and 19% on Ga. O moves furthest. So the crystal would distort at 0 K, unless zero-point motion prevents it. Heat can make such a structure stable, which harmonic phonons can't show. The interpolation between the waves goes down to 43i cm⁻¹, which may be its own error."]}, "run_times": {"this_property": ["Our DFT code, r²SCAN single point, 43 runs (24 atoms, 32 k-points): 27 to 34 s each on 4 vCPUs (AMD EPYC), summing to 21 min.", "Our DFT code, r²SCAN single point, 139 runs (48 atoms, 16 k-points): 12 to 28 s each on 16 vCPUs, summing to 40 min.", "Our DFT code, r²SCAN DFPT permittivity and Born charges with their ground state (24 atoms, 24 k-points, further k-points of its own for the field's response): 2.4 min on 4 vCPUs (Intel Xeon Platinum 8124M).", "phonopy, phonon spectrum and thermal properties from given force constants (24 atoms): 6 s on 4 vCPUs (AMD EPYC).", "phonopy, phonon density of states from given force constants (24 atoms): 3 s on 4 vCPUs (AMD EPYC).", "Together these used 12 vCPU-hours."]}}